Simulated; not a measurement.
{"film": "hydrogenated amorphous silicon nitride (SiN:H) with 20% H", "guest": "Bi", "charge": "0", "method": "Plane-wave PAW DFT in our DFT code, at Γ, in fixed periodic cells with one added atom of the guest. Many starts were proposed by a learned potential, and r²SCAN found every structure here, with a cutoff of 330 eV, coarse grids and a held total spin. Energies are single points at those structures, with a free spin and the program's search for lower electronic states, in r²SCAN, r²SCAN+rVV10 and PBEsol at 570 eV, and in HSE06 and DD-PBE0 at 510 eV. (The cutoffs are smooth, and the program's warnings quote their upper ends, 10% higher.) Another method may prefer another site, spin or path than r²SCAN's. DD-PBE0 is PBE0 with 1/ε∞ of exact exchange, here 0.28. A full shell with a wide gap was tested for a magnetic state only in r²SCAN. There is no spin–orbit coupling, and no thermal or zero-point term. A cell's highest filled and lowest empty Kohn–Sham levels are given where they lie at the guest, shifted for its images, which can put them outside the gap.", "cells": "The film is modelled by 5 periodic cells, with no surface, which were chosen from 12 for a low energy and a wide gap. Each was built from chosen groups, with no dangling bond, by Wooten, Winer and Weaire's bond switching on our own rough springs, at a chosen 2.5 g/cm³, so its chemistry is assumed, and a deposited film has more defects. The learned potential PET-MAD-S 1.6 then relaxed each, with or without a brief anneal, and kept whichever of 40 or more local disturbances lowered it, and r²SCAN+rVV10 relaxed it to zero stress. This record uses 4 of them. Once relaxed, the fourth has one twofold N.", "check_against_measurements": "This film and charge haven't been checked. In the method's main check, which it missed, singly charged ions' barriers in SiO₂ and As₂Se₃ were about a quarter too low. Six looser comparisons were from 56% too low to 31% too high, and four disputed or doubtful measurements were missed by factors of 2 to 9.", "known_errors": "Cells' barriers scatter by a median 21% of their mean. A missed chain leaves a barrier too high, and a missed site too low. Searched twice as hard from another seed, 11 barriers under 2.8 eV moved by a mean of 7% (37% at worst). Higher ones are usually too high: 11 moved by a mean of 12% (39% at worst), mostly downwards. The RPA, at r²SCAN's structures, differed from 113 full shells' barriers by a mean of 4%, and VASP's r²SCAN from 14 barriers by 1%. In cells four times as large, 9 barriers at charge +1 moved by a mean of 1.4%, and 3 other saddles weren't found again. Real films have rarer and deeper traps, and other defects, than a few small cells do.", "film_alone": {"atoms_in_a_cell": {"Si": 44, "N": 62, "H": 26}, "density_g_per_cm3": 2.55, "r²SCAN_permittivity_at_Γ_as_a_median_of_three_cells": {"static": 6.71, "optical": 3.53}, "gap_at_Γ_eV": {"r²SCAN": 4.3, "r²SCAN+rVV10": 4.19, "PBEsol": 3.71, "HSE06": 5.17, "DD-PBE0": 6.19}, "flaws_summed_over_these_cells": {"N with 4 bonds": 1, "N with 2 bonds": 1}}, "definitions": "A cell's barrier is the highest top on the lowest chain of hops found that takes the guest from its lowest site to a site at least 10 Å away, and counts from the lowest site. The search, in r²SCAN, pulled the guest from the low sites in many directions, ran elastic bands between some of them, converged the saddles that mattered, and relaxed to both sides of each. The other methods were run only at the first site and r²SCAN's one or two highest tops, so they can miss their own highest. It's that atom's own barrier, with no field and no other defect. The charge is the whole cell's, and the barrier has no correction for its images. The film's strain energy is that of its atoms as they stand, with the guest taken away, over the untouched film. Its lasting change compares the last site with the first, each emptied and relaxed. Two of the film's atoms count as bonded up to 0.33 Å over their covalent radii's sum, unless both are Si, Ge, B or P and they share two or more N, O or C neighbours. A bond is listed as broken or made only if their distance also changes by over 0.5 Å, and a metal's contacts with metals, Si or Ge aren't listed.", "this_charge's_mean_energy_over_the_stablest_at_mid-gap_eV": {"r²SCAN": 0.0, "HSE06": 0.0}, "mean_barrier_eV": {"r²SCAN": 4.31, "r²SCAN+rVV10": 4.28, "PBEsol": 3.63, "HSE06": 4.26, "DD-PBE0": 4.3}, "methods_spread_percent_of_r²SCAN's": 16, "methods_agree_on_the_cells'_order": true, "rates": {"about": "log₁₀ of the rate a second of such a move, from each method's mean barrier, with an assumed prefactor of 10¹³ a second, no field, and the film and the charge unchanged. An error of 0.2 eV is 1.5 powers of ten at 400 °C.", "100 °C": {"r²SCAN": -45.2, "r²SCAN+rVV10": -44.8, "PBEsol": -36.0, "HSE06": -44.5, "DD-PBE0": -45.1, "r²SCAN's_slowest_and_fastest_cells": [-66.4, -30.1]}, "400 °C": {"r²SCAN": -19.3, "r²SCAN+rVV10": -19.0, "PBEsol": -14.2, "HSE06": -18.9, "DD-PBE0": -19.2, "r²SCAN's_slowest_and_fastest_cells": [-31.0, -10.9]}}, "by_cell": {"cell 1": {"search": "8 paths that a learned potential proposed, 290 pulls (44 of them drawing together atoms of the film that had lost a bond) and 8 bands met 127 sites and 34 converged saddles, in 11,783 force calls, of which the last 7,136 gained little or nothing.", "barrier_eV": {"r²SCAN": 3.19, "r²SCAN+rVV10": 3.18, "PBEsol": 2.77, "HSE06": 3.04, "DD-PBE0": 3.04}, "r²SCAN": {"lowest_site": {"film's_bonds_changed": {"broken": {"Si–H": 1}}, "neighbours_Å": "H 1.81, Si 2.62", "guest's_Bader_charge_e": 0.4, "cell's_moment_μB": 1.0, "guest's_Hirshfeld_moment_μB": 0.68, "highest_filled_level": {"over_the_film's_valence_edge_eV": 0.61, "share_on_the_guest": 0.43}, "lowest_empty_level": {"over_the_film's_valence_edge_eV": 2.05, "share_on_the_guest": 0.44}, "film's_strain_energy_eV": 3.85, "atoms_within_3.6_Å_of_the_guest_xyz": "H 0.25 1.20 1.33; Si 2.41 -1.00 0.20; H -0.91 2.23 -1.23; H 2.20 1.66 -0.81; H -1.81 1.02 2.03; H -0.17 -1.88 2.27; H -0.94 -2.96 -0.34; N -0.02 -3.06 -0.77; H 2.07 -0.22 2.40; N -1.88 2.40 -0.98; N 1.98 -2.43 1.14; H -3.37 0.02 -0.28; H -2.68 -2.01 -0.57; H 2.12 0.98 -2.53; N 2.82 -1.42 -1.46; N -2.63 1.52 1.71"}, "highest_top": {"distance_from_the_lowest_site_Å": 8.4, "film's_bonds_changed_since_then": {"made": {"Si–H": 1}}, "neighbours_Å": "N 2.21", "guest's_Bader_charge_e": 0.13, "cell's_moment_μB": 1.0, "guest's_Hirshfeld_moment_μB": 0.52, "film's_strain_energy_eV": 1.76, "atoms_within_3.6_Å_of_the_guest_xyz": "N 1.70 -0.19 -1.39; H -1.01 0.78 2.09; H -1.62 1.16 -1.50; H 1.40 0.84 1.89; H -0.70 -1.33 2.20; Si -2.48 0.03 -1.05; H 2.01 0.73 -1.68; N -2.70 -0.72 0.57; Si 2.89 -0.89 -0.30; Si -2.44 0.46 1.92; N 1.39 0.47 2.84; Si 0.33 -0.84 3.13; N 2.29 -2.27 0.51; Si 1.56 -1.13 -2.85; H -2.00 2.82 -0.69; N 3.45 0.37 0.66"}, "hops": [{"top_eV": 2.43, "neighbours_at_the_top_Å": "H 1.89", "next_site_eV": 0.94, "neighbours_there_Å": "H 1.81, N 2.22, H 2.33", "guest_moves_Å": 3.1, "film's_largest_move_Å": 1.9, "lesser_sites_passed": 4}, {"top_eV": 1.57, "neighbours_at_the_top_Å": "H 1.78, N 2.21", "next_site_eV": 0.84, "neighbours_there_Å": "H 1.85, N 2.27", "guest_moves_Å": 0.8, "film's_largest_move_Å": 2.7, "lesser_sites_passed": 1}, {"top_eV": 2.73, "neighbours_at_the_top_Å": "H 1.81, N 2.53, N 2.56, N 2.62", "next_site_eV": 1.2, "neighbours_there_Å": "H 1.80, N 2.35, N 2.71", "guest_moves_Å": 4.0, "film's_largest_move_Å": 3.4}, {"top_eV": 2.64, "neighbours_at_the_top_Å": "H 2.16, N 2.33, N 2.74, Si 2.94", "next_site_eV": 0.79, "neighbours_there_Å": "N 2.34, N 2.77", "guest_moves_Å": 0.3, "film's_largest_move_Å": 2.8}, {"top_eV": 1.69, "neighbours_at_the_top_Å": "H 2.10, Si 2.55, N 2.65, N 2.66", "next_site_eV": 0.93, "neighbours_there_Å": "H 1.83, Si 2.65, N 2.74", "guest_moves_Å": 1.5, "film's_largest_move_Å": 2.2, "lesser_sites_passed": 1}, {"top_eV": 3.19, "neighbours_at_the_top_Å": "N 2.21", "next_site_eV": 0.52, "neighbours_there_Å": "N 2.64, N 2.74", "guest_moves_Å": 6.1, "film's_largest_move_Å": 2.2, "lesser_sites_passed": 3}], "film's_bonds_changed_at_the_end": {"made": {"Si–H": 1}}, "lasting_change_in_the_film_eV": 0.0}}, "cell 2": {"search": "554 pulls (109 of them drawing together atoms of the film that had lost a bond) and 28 bands met 294 sites and 34 converged saddles, in 28,234 force calls, of which the last 8,007 gained little or nothing.", "barrier_eV": {"r²SCAN": 4.41, "r²SCAN+rVV10": 4.36, "PBEsol": 3.84, "HSE06": 4.44, "DD-PBE0": 4.49}, "r²SCAN": {"lowest_site": {"film's_bonds_changed": {"broken": {"Si–H": 1, "Si–N": 1}, "made": {"N–H": 1}}, "neighbours_Å": "Si 2.60, Si 2.62", "guest's_Bader_charge_e": -0.01, "cell's_moment_μB": 1.0, "guest's_Hirshfeld_moment_μB": 0.73, "highest_filled_level": {"over_the_film's_valence_edge_eV": 0.98, "share_on_the_guest": 0.6}, "lowest_empty_level": {"over_the_film's_valence_edge_eV": 2.47, "share_on_the_guest": 0.59}, "film's_strain_energy_eV": 2.77, "atoms_within_3.6_Å_of_the_guest_xyz": "Si -0.04 -2.44 -0.90; Si -0.81 1.15 -2.21; H -1.44 1.12 2.20; H 0.38 2.46 1.46; H -0.05 3.17 -1.16; N -0.30 -3.34 0.61; N 1.57 -2.62 -1.65; N -0.41 2.83 -2.04; N 0.68 2.46 2.43; Si -0.46 1.45 3.24; N -2.66 -2.42 -0.13"}, "highest_top": {"distance_from_the_lowest_site_Å": 9.9, "film's_bonds_changed_since_then": {"broken": {"N–H": 1}, "made": {"Si–H": 1, "Si–N": 1}}, "neighbours_Å": "N 2.45, Si 2.64, N 2.70, Si 2.78, Si 2.94", "guest's_Bader_charge_e": 0.29, "cell's_moment_μB": 1.0, "guest's_Hirshfeld_moment_μB": 0.66, "highest_filled_level": {"over_the_film's_valence_edge_eV": 2.4, "share_on_the_guest": 0.37}, "lowest_empty_level": {"over_the_film's_valence_edge_eV": 3.57, "share_on_the_guest": 0.5}, "film's_strain_energy_eV": 1.79, "atoms_within_3.6_Å_of_the_guest_xyz": "N 2.37 0.31 -0.55; Si 1.55 1.89 -1.01; H 0.91 2.49 0.19; N -2.61 -0.39 0.60; Si 2.46 -1.17 0.56; N -0.87 -1.12 2.40; N -1.23 -2.61 -0.17; Si -1.91 -1.85 1.24; H -0.04 -1.67 2.59; H 2.83 0.07 -1.44; N 1.82 -2.61 -0.35; H 2.07 -1.49 1.95; N -2.49 1.14 -1.80; N 0.73 1.93 -2.57; Si -3.15 -0.26 -1.10; Si 0.31 -3.39 0.15"}, "hops": [{"top_eV": 4.09, "top_is": "the highest point of a pull or a band, as no saddle converged", "neighbours_at_the_top_Å": "H 2.30, N 2.31, Si 2.49", "next_site_eV": 3.09, "neighbours_there_Å": "Si 2.53, N 2.64", "guest_moves_Å": 3.2, "film's_largest_move_Å": 3.3, "lesser_sites_passed": 7}, {"top_eV": 3.89, "neighbours_at_the_top_Å": "H 2.22, Si 2.56", "next_site_eV": 1.69, "neighbours_there_Å": "N 2.15, Si 2.60", "guest_moves_Å": 1.7, "film's_largest_move_Å": 2.2, "lesser_sites_passed": 2}, {"top_eV": 3.85, "top_is": "the highest point of a pull or a band, as no saddle converged", "neighbours_at_the_top_Å": "H 2.12, N 2.24, H 2.34, Si 2.80", "next_site_eV": 1.7, "neighbours_there_Å": "H 1.77, H 2.37, Si 2.56", "guest_moves_Å": 2.7, "film's_largest_move_Å": 1.8, "lesser_sites_passed": 4}, {"top_eV": 4.16, "neighbours_at_the_top_Å": "H 2.07, N 2.33, N 2.54, Si 2.83", "next_site_eV": 1.83, "neighbours_there_Å": "H 1.81, Si 2.55", "guest_moves_Å": 5.6, "film's_largest_move_Å": 1.8, "lesser_sites_passed": 3}, {"top_eV": 3.89, "neighbours_at_the_top_Å": "H 2.33, H 2.34, N 2.43, N 2.61, Si 2.74", "next_site_eV": 2.53, "neighbours_there_Å": "N 2.21, Si 2.60, N 2.63", "guest_moves_Å": 2.1, "film's_largest_move_Å": 2.0, "lesser_sites_passed": 1}, {"top_eV": 4.41, "neighbours_at_the_top_Å": "N 2.45, Si 2.64, N 2.70, Si 2.78, Si 2.94", "next_site_eV": 3.19, "neighbours_there_Å": "H 2.25, N 2.52, Si 3.01", "guest_moves_Å": 3.5, "film's_largest_move_Å": 2.0, "lesser_sites_passed": 1}], "film's_bonds_changed_at_the_end": {"broken": {"N–H": 1}, "made": {"Si–H": 1, "Si–N": 1}}, "lasting_change_in_the_film_eV": -2.51}}, "cell 3": {"search": "9 paths that a learned potential proposed, 279 pulls (51 of them drawing together atoms of the film that had lost a bond) and 7 bands met 134 sites and 37 converged saddles, in 12,006 force calls, of which the last 7,347 gained little or nothing.", "barrier_eV": {"r²SCAN": 3.78, "r²SCAN+rVV10": 3.75, "PBEsol": 3.09, "HSE06": 3.69, "DD-PBE0": 3.74}, "r²SCAN": {"lowest_site": {"film's_bonds_changed": {"broken": {"Si–H": 1}}, "neighbours_Å": "H 1.80, Si 2.62", "guest's_Bader_charge_e": 0.37, "cell's_moment_μB": 1.0, "guest's_Hirshfeld_moment_μB": 0.69, "highest_filled_level": {"over_the_film's_valence_edge_eV": 0.86, "share_on_the_guest": 0.48}, "lowest_empty_level": {"over_the_film's_valence_edge_eV": 2.3, "share_on_the_guest": 0.47}, "film's_strain_energy_eV": 3.88, "atoms_within_3.6_Å_of_the_guest_xyz": "H 1.68 0.62 -0.13; H 0.38 2.07 -1.54; Si 1.24 -2.30 -0.01; H -1.08 -0.98 -2.43; H 2.28 0.97 1.69; H -1.90 0.89 2.28; H -2.93 0.91 -0.79; N 0.71 2.94 -1.13; N -2.21 -1.75 1.70; H -1.74 2.77 0.45; N -3.28 0.00 -1.03; N 0.33 -3.22 1.23; H -0.38 1.82 3.01; Si -0.77 -2.52 2.39"}, "highest_top": {"distance_from_the_lowest_site_Å": 6.2, "film's_bonds_changed_since_then": {"made": {"Si–H": 1}}, "neighbours_Å": "N 2.41, N 2.42, Si 2.60, N 2.67, N 2.77, Si 2.85", "guest's_Bader_charge_e": 0.5, "cell's_moment_μB": 1.0, "guest's_Hirshfeld_moment_μB": 0.38, "highest_filled_level": {"over_the_film's_valence_edge_eV": 1.75, "share_on_the_guest": 0.31}, "lowest_empty_level": {"over_the_film's_valence_edge_eV": 2.74, "share_on_the_guest": 0.29}, "film's_strain_energy_eV": 2.92, "atoms_within_3.6_Å_of_the_guest_xyz": "N -1.74 1.63 0.35; N -2.28 -0.77 -0.20; H -1.75 1.32 1.32; Si 1.18 -1.18 -1.99; N 2.17 0.18 1.54; H -1.18 -0.80 2.32; N 2.35 0.32 -1.44; Si 2.63 1.10 0.09; N -0.27 -2.40 -1.61; H 2.39 -0.81 1.52; Si -2.82 0.83 -0.76; Si -2.43 -0.98 1.56; H 0.02 -2.96 -0.81; Si -1.94 -1.87 -1.58; Si -1.04 0.53 -3.05; N 0.64 2.08 2.46; N 0.48 -0.36 -3.42; N 2.07 2.80 0.19; N -2.27 1.55 -2.22"}, "hops": [{"top_eV": 0.16, "neighbours_at_the_top_Å": "H 1.78, Si 2.62", "next_site_eV": 0.0, "neighbours_there_Å": "H 1.80, Si 2.60", "guest_moves_Å": 0.2, "film's_largest_move_Å": 2.2}, {"top_eV": 2.16, "neighbours_at_the_top_Å": "H 2.16, N 2.53, N 2.60", "next_site_eV": 1.0, "neighbours_there_Å": "H 1.81, Si 2.65, N 2.67", "guest_moves_Å": 1.3, "film's_largest_move_Å": 2.2}, {"top_eV": 1.91, "top_is": "the highest point of a pull or a band, as no saddle converged", "neighbours_at_the_top_Å": "Si 2.69, N 2.70, Si 3.09", "next_site_eV": 0.92, "neighbours_there_Å": "N 2.47, Si 2.54", "guest_moves_Å": 3.3, "film's_largest_move_Å": 2.2}, {"top_eV": 3.78, "neighbours_at_the_top_Å": "N 2.41, N 2.42, Si 2.60, N 2.67, N 2.77, Si 2.85", "next_site_eV": 1.22, "neighbours_there_Å": "N 2.23, Si 2.55", "guest_moves_Å": 4.9, "film's_largest_move_Å": 2.1}, {"top_eV": 2.21, "top_is": "a site with next to no barrier beside it", "neighbours_at_the_top_Å": "N 2.32, N 2.46", "next_site_eV": 2.21, "neighbours_there_Å": "N 2.32, N 2.46", "guest_moves_Å": 2.8, "film's_largest_move_Å": 0.6, "lesser_sites_passed": 1}], "film's_bonds_changed_at_the_end": {"made": {"Si–H": 1}}, "lasting_change_in_the_film_eV": 0.0}}, "cell 4": {"search": "6 paths that a learned potential proposed, 537 pulls and 7 bands met 146 sites and 22 converged saddles, in 20,753 force calls, of which the last 9,185 gained little or nothing.", "barrier_eV": {"r²SCAN": 5.88, "r²SCAN+rVV10": 5.83, "PBEsol": 4.81, "HSE06": 5.86, "DD-PBE0": 5.91}, "r²SCAN": {"lowest_site": {"film's_bonds_changed": "none", "neighbours_Å": "none (the nearest is H at 2.94)", "guest's_Bader_charge_e": 0.1, "cell's_moment_μB": 3.0, "guest's_Hirshfeld_moment_μB": 2.38, "highest_filled_level": {"over_the_film's_valence_edge_eV": 0.29, "share_on_the_guest": 0.55}, "lowest_empty_level": {"over_the_film's_valence_edge_eV": 2.22, "share_on_the_guest": 0.56}, "film's_strain_energy_eV": 0.01, "atoms_within_3.6_Å_of_the_guest_xyz": "H 0.72 2.71 0.89; H 0.98 2.53 -1.19; H -0.39 -2.78 1.15; H 2.19 -0.38 -2.33; H -2.56 -2.16 -0.26; H 3.37 0.12 0.15; H -0.55 2.42 2.38; N -2.83 -1.97 0.70; H -2.36 -0.50 -2.67"}, "highest_top": {"distance_from_the_lowest_site_Å": 7.4, "film's_bonds_changed_since_then": {"broken": {"Si–N": 1, "Si–H": 1}, "made": {"Si–H": 1}}, "neighbours_Å": "H 1.92, Si 2.51, N 2.63, N 2.65, N 2.66, Si 2.79", "guest's_Bader_charge_e": 0.78, "cell's_moment_μB": 1.0, "guest's_Hirshfeld_moment_μB": 0.23, "lowest_empty_level": {"over_the_film's_valence_edge_eV": 1.44, "share_on_the_guest": 0.34}, "film's_strain_energy_eV": 6.95, "atoms_within_3.6_Å_of_the_guest_xyz": "H 0.84 -0.14 1.73; Si 2.24 -0.98 -0.58; N -0.75 0.00 -2.52; N -0.67 1.83 1.79; N -2.59 0.56 -0.28; Si -2.16 0.90 1.52; N -1.76 -0.65 2.19; H 1.26 2.30 -1.46; H -0.96 -0.97 -2.74; Si -2.20 0.91 -2.02; N 2.13 -0.64 -2.28; Si 0.91 0.49 -3.02; Si 0.85 1.17 2.86; N 1.98 -2.55 -0.05; N 1.00 2.13 -2.43; Si -0.47 -1.48 3.07; N 0.29 -2.73 2.08; N 3.57 -0.23 0.14"}, "hops": [{"top_eV": 2.41, "neighbours_at_the_top_Å": "N 2.33", "next_site_eV": 1.33, "neighbours_there_Å": "N 2.27", "guest_moves_Å": 4.7, "film's_largest_move_Å": 2.4, "lesser_sites_passed": 2}, {"top_eV": 5.88, "neighbours_at_the_top_Å": "H 1.92, Si 2.51, N 2.63, N 2.65, N 2.66, Si 2.79", "next_site_eV": 3.87, "neighbours_there_Å": "N 2.32, N 2.57", "guest_moves_Å": 6.3, "film's_largest_move_Å": 1.8, "lesser_sites_passed": 1}], "film's_bonds_changed_at_the_end": {"broken": {"Si–N": 1}, "made": {"Si–N": 1}}, "lasting_change_in_the_film_eV": 0.0}}}, "doubts": ["Some of these results are doubtful; see the notes after them."], "notes_on_the_results": {"doubts": ["At the highest top in cell 4, in r²SCAN, r²SCAN+rVV10, PBEsol, HSE06 and DD-PBE0, much of the spin lies in the film, away from the guest.", "At the highest top in cell 4, the state in r²SCAN, r²SCAN+rVV10, PBEsol, HSE06 and DD-PBE0 has a moment of about 1 μB, but the structure was found with 3."]}, "run_times": ["further relaxations at one charge, in r²SCAN at the searches' cutoff, in our DFT code, 4 runs (133 atoms): 1,036 to 1,807 s each on 16 vCPUs (AMD EPYC, Intel Xeon).", "a stretch of the search for hops, in r²SCAN at the searches' cutoff, in our DFT code, 12 runs (133 atoms): 2,925 to 8,705 s each on 16 vCPUs (AMD EPYC, Intel Xeon, Intel Xeon Platinum 8488C).", "searches for saddles and their ends with a learned potential, and not DFT, 8 runs (133 atoms): 82 to 270 s each on one shared H100.", "saddles from proposed paths, in r²SCAN at the searches' cutoff, in our DFT code, 3 runs (133 atoms): 5,239 to 12,530 s each on 16 vCPUs (AMD EPYC, Intel Xeon).", "a stretch of the search for hops, in r²SCAN at the searches' cutoff, in our DFT code, 5 runs (133 atoms): 693 to 3,929 s each on one H100.", "single points in r²SCAN, with the search for lower states, in our DFT code, 12 runs (132 to 133 atoms): 156 to 2,214 s each on 8 vCPUs (AMD EPYC, Intel Xeon).", "single points in r²SCAN, then r²SCAN+rVV10, then PBEsol, with the search for lower states, in our DFT code, 8 runs (133 atoms): 192 to 845 s each on 8 vCPUs (AMD EPYC, Intel Xeon).", "single points in HSE06, then DD-PBE0, with the search for lower states, in our DFT code, 8 runs (133 atoms): 21 to 55 s each on one H100.", "relaxations of the film with the guest taken out, in r²SCAN at the searches' cutoff, in our DFT code, 4 runs (132 atoms): 279 to 719 s each on 4 vCPUs (Intel Xeon).", "bands that could complete a lower chain, in r²SCAN at the searches' cutoff, in our DFT code (133 atoms): 148 s on one H100."]}